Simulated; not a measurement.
{"formula": "ScMnGe", "space_group": "P4/nmm", "property": "magnetic moments under pressure", "method": {"name": "r²SCAN, from cells of slightly less and more volume with the shape and atoms relaxed, at 0 K", "program": "dft", "known_error": "In our tests of r²SCAN on three strongly magnetic metals, the net moment's fall with pressure was within 12% of the measured one in two of them, but three times too small in YFe₂, and in 29 crystals whose d ln m/d ln V was 1 or more, another meta-GGA found no magnetic order in half, and typically differed by a factor of two in the rest."}, "notes": ["r²SCAN can give V, Cr or Mn moments that are too large, or that the real metal lacks, and may then make it far too soft. In one test, on ten metals in which a third or more of the atoms were of those elements and had at least 1 μB, three bulk moduli were 24 to 43% below the measured ones, and the rest within 18%.", "The remaining notes are on the crystal's structure and ground state.", "r²SCAN can give a metal moments that are too large, or that the real one lacks, and can choose the wrong order.", "r²SCAN's large moments on Mn made several metals' volumes over 5% too large in our tests."], "caution": "The crystal's structure or ground state is in some doubt; see the notes after the results.", "structure": {"origin_choice": 2, "cell": {"a": 3.895, "c": 6.901}, "sites": [["Sc", "2c", 0.25, 0.25, 0.339], ["Mn", "2a", 0.75, 0.25, 0], ["Ge", "2c", 0.25, 0.25, 0.749]], "relaxed_in": "r²SCAN", "starting_structure": "a calculated one from the Alexandria database"}, "values": {"log_moment_slope_with_log_volume": 0.84, "hydrostatic_bulk_modulus_GPa": 88.3}, "ground_state": {"method": "r²SCAN", "program": "dft", "energy_above_hull_meV_per_atom": 25, "magnetic_order": "antiferromagnetic"}, "notes_on_the_results": {"notes": ["With 2% less and more volume (steps of 0.02 in ln V), and the shape and atoms relaxed, in the same magnetic order, the pressure changes by +1.84 and −1.69 GPa, which is a bulk modulus of 88.3 GPa. Each 1% of volume changes a by 0.34% and c by 0.32%.", "The integral of the spin density's size, which is 1.36 μB per atom, changes by −1.72% when squeezed and by +1.62% when stretched, so d ln m/d ln V is 0.84.", "The remaining notes are on the crystal's structure and ground state.", "The crystal lies 25 meV per atom above another structure of this formula, one built by analogy with a form of ScNiGe, in space group Pnma.", "Another structure of this formula, one from the Materials Project in space group P-62m, lies 21 meV per atom below the crystal.", "In its magnetic order, a distortion strains the crystal by up to 0.7% and shifts atoms by up to 0.03 Å, which is averaged out in the structure that is given."]}, "run_times": {"this_property": ["r²SCAN relaxation in a fixed cell, 7 runs (12 atoms, 420 k-points, spin-polarised): from 24 s (3 steps) to 2.2 min (4 steps) on 16 vCPUs, summing to 5.9 min."]}}